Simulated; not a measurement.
{"material": "amorphous Ge₂₈Te₅₆Se₁₆", "family": "selector and phase-change alloys", "design": {"base": "Te", "second": "Se", "second_percent": 16, "third": "Ge", "third_percent": 28, "fourth": null, "fourth_percent": 0}, "nominal_atomic_percent": {"Ge": 28.0, "Se": 16.0, "Te": 56.0}, "method": "One cell of this glass, which learned potentials quenched from the melt and DFT then relaxed. One cell's values scatter about the glass's. The melts were cooled under a load, which was chosen to bring six trial glasses near their measured densities. So fast a quench leaves more disorder than a real glass has, and the composition may really crystallise or unmix. VASP then calculated the cells in r²SCAN+rVV10 at one k-point, without spin. A cell counts as relaxed if no force is over 0.15 eV/Å. A learned potential proposes how the ions follow a strain or a field, and directions in which it slides are pinned. That can leave one cell's modulus a fifth too high. The moduli are Voigt's averages, an upper bound. Neighbours are counted within 0.4 Å of the sum of their covalent radii but not across four-membered rings, and their means are over the atoms. The mean bond length averages each kind of bond's median. The formation energy is from the elements' crystals and molecules, whose runs had their own cutoff and k-meshes, with no correction. The electrons' responses are plain r²SCAN's. The spectrum is of independent electrons on a finer mesh, with the empty bands raised by HSE06's shift. Tauc's line is fitted where α is 100,000 to 400,000 per cm. The index is at 1550 nm, from that spectrum alone. The index leaves out the defects' absorption, below the Tauc gap or under 0.25 eV in r²SCAN. A nearly gapless cell's index can be a fifth from the others'.", "check_against_measurements": {"summary": "Against measurements on chalcogenide films and glasses, this method's mean error, and its root-mean-square error in a change, were: density 3% low and 4% (32 cases, and 1 with no value); Young's modulus 14% low and 20% (32 cases); index 7% high and 11% (18 cases); dielectric constant κ 4% high and 24% (8 cases, and 2 with no value); Tauc gap 22% low and 29% (27 cases). Over amorphous materials of all sorts, they were 1% high and 2% for 50 bond lengths, and 1% high and 13% for 53 coordination numbers. Between like materials the Tauc gap did no better than predicting no change. There were too few cases to judge dielectric constant κ. No formation energy or thermal conductivity was compared.", "properties": {"density": {"bar": "met", "least_change_taken_as_resolved": "10%"}, "Young's modulus": {"bar": "missed, with an error in a change of 20%, against a bar of 13% and 44% for predicting no change", "least_change_taken_as_resolved": "22%"}, "refractive index": {"bar": "missed, with an error in a change of 11%, against a bar of 3.5% and 22% for predicting no change", "least_change_taken_as_resolved": "13%"}, "mean bond length": {"bar": "missed, with an error in a change of 2.7% among films, against a bar of 2% and 22% for predicting no change", "least_change_taken_as_resolved": "4%"}, "mean coordination number": {"bar": "missed, with an error in a change of 13% (15% among films), against a bar of 10% and 69% for predicting no change", "least_change_taken_as_resolved": "17%"}}, "failed": {"Tauc gap, between like materials": "an error in a change of 29%, against a bar of 9% and 24% for predicting no change"}}, "atoms_in_the_cell": {"Ge": 28, "Se": 16, "Te": 56}, "density_g_per_cm3": 5.104, "youngs_modulus_gpa": 19.369, "mean_coordination": 2.62, "mean_bond_length_angstrom": 2.591, "formation_energy_ev_per_atom": -0.012, "static_dielectric_constant": 15.474, "refractive_index": 3.641, "tauc_gap_ev": 0.716, "bulk_modulus_gpa": 13.868, "shear_modulus_gpa": 7.642, "electronic_dielectric_constant": 11.662, "hse06_gap_between_levels_at_gamma_ev": 1.009, "failures": [], "structure_from_the_learned_potential": {"cubic_cell_side_angstrom": 14.975, "positions_angstrom": {"Ge": [[10.118, 11.587, 1.563], [4.24, 6.264, 1.795], [11.221, 8.205, 0.251], [6.509, 2.49, 10.441], [6.526, 7.11, 7.229], [9.645, 8.253, 9.306], [4.294, 1.954, 7.745], [1.38, 2.259, 2.833], [4.401, 8.449, 4.262], [9.14, 11.349, 7.118], [2.649, 2.518, 14.163], [1.265, 9.716, 2.239], [5.361, 5.03, 13.562], [1.547, 11.8, 10.097], [0.435, 9.543, 7.455], [7.948, 5.79, 5.543], [1.676, 14.294, 12.577], [0.667, 1.417, 7.376], [7.34, 14.24, 8.602], [5.817, 3.742, 7.199], [9.188, 10.306, 12.822], [9.646, 14.942, 7.79], [3.003, 7.429, 14.886], [14.295, 7.324, 0.171], [9.16, 14.236, 4.185], [0.799, 13.45, 3.051], [14.693, 3.923, 9.879], [0.093, 6.638, 8.483]], "Se": [[7.738, 3.237, 8.523], [4.671, 5.742, 7.79], [4.145, 2.412, 10.076], [0.819, 1.511, 13.005], [2.382, 2.897, 6.694], [1.154, 7.475, 6.519], [9.602, 1.061, 5.675], [3.388, 4.155, 12.6], [13.618, 4.842, 7.945], [14.113, 8.677, 9.259], [1.087, 6.577, 13.711], [0.305, 1.633, 9.686], [1.489, 5.527, 10.034], [2.835, 9.726, 0.454], [2.469, 10.601, 8.234], [6.611, 3.897, 4.999]], "Te": [[1.491, 13.915, 7.123], [8.906, 8.039, 14.069], [1.538, 4.048, 1.004], [3.737, 1.369, 3.48], [10.765, 10.097, 10.758], [10.431, 5.887, 10.022], [4.614, 0.82, 14.478], [14.652, 11.663, 1.526], [6.758, 11.307, 12.56], [3.071, 13.538, 14.626], [10.002, 8.896, 6.788], [10.157, 1.552, 13.163], [13.852, 10.691, 5.695], [11.015, 9.402, 2.557], [3.313, 6.079, 4.213], [4.956, 7.698, 13.07], [14.341, 13.467, 5.352], [7.36, 11.662, 8.996], [12.588, 6.62, 11.58], [2.607, 10.373, 4.358], [11.175, 0.199, 0.367], [3.024, 13.932, 10.335], [7.276, 0.097, 11.051], [1.719, 10.289, 12.182], [14.86, 0.48, 1.714], [11.386, 13.255, 3.154], [13.596, 1.83, 5.744], [3.54, 8.713, 10.712], [7.407, 4.37, 12.074], [8.582, 3.51, 14.878], [3.403, 13.579, 3.455], [10.969, 1.717, 9.219], [7.108, 7.896, 9.662], [5.962, 8.298, 2.183], [9.145, 2.937, 2.667], [14.49, 12.782, 12.738], [7.274, 13.34, 14.311], [11.185, 12.874, 7.562], [5.75, 4.246, 1.088], [10.281, 5.164, 6.497], [7.762, 0.474, 2.346], [5.631, 9.363, 6.338], [5.249, 14.615, 7.014], [12.165, 5.779, 0.519], [11.205, 5.625, 3.851], [13.173, 3.988, 11.999], [10.804, 12.018, 14.033], [14.013, 12.575, 10.014], [14.935, 7.551, 2.656], [11.829, 2.215, 2.142], [11.899, 0.162, 11.253], [8.581, 6.844, 3.253], [13.228, 9.426, 14.052], [7.477, 11.918, 1.678], [14.903, 3.806, 4.408], [7.79, 12.165, 5.007]]}}, "structure_relaxed_by_dft": {"cubic_cell_side_angstrom": 15.033, "positions_angstrom": {"Ge": [[10.096, 11.566, 1.776], [4.103, 5.678, 1.556], [11.206, 8.247, 0.297], [6.592, 2.541, 10.638], [6.51, 7.196, 7.198], [9.704, 8.44, 9.403], [4.315, 2.03, 7.958], [1.466, 2.245, 2.823], [4.294, 8.238, 4.148], [9.192, 11.531, 7.252], [2.937, 2.569, 14.203], [1.324, 9.682, 2.012], [5.702, 5.27, 14.019], [1.497, 11.805, 10.024], [0.359, 9.577, 7.38], [7.84, 5.867, 5.507], [1.826, 14.465, 12.459], [0.714, 1.387, 7.352], [7.339, 14.343, 8.717], [5.824, 3.802, 7.334], [9.153, 10.487, 12.953], [9.633, 0.103, 7.961], [2.909, 7.243, 14.733], [14.292, 7.302, 14.992], [9.207, 14.359, 4.3], [0.804, 13.419, 2.958], [14.599, 3.88, 9.775], [0.071, 6.624, 8.407]], "Se": [[7.746, 3.301, 8.652], [4.671, 5.826, 7.841], [4.204, 2.554, 10.287], [1.171, 1.684, 12.87], [2.401, 2.993, 6.907], [1.136, 7.518, 6.459], [9.57, 1.139, 5.804], [3.718, 4.385, 12.903], [13.573, 4.887, 7.859], [14.136, 8.66, 9.211], [0.85, 6.593, 13.421], [0.038, 1.566, 9.598], [1.405, 5.403, 9.954], [2.959, 9.623, 0.318], [2.356, 10.685, 8.09], [6.587, 3.882, 5.106]], "Te": [[1.487, 13.93, 7.231], [8.863, 8.216, 14.208], [1.618, 4.023, 0.942], [3.546, 1.202, 3.97], [10.723, 10.355, 10.86], [10.487, 6.157, 10.295], [4.735, 0.828, 14.916], [14.667, 11.616, 1.457], [6.735, 11.517, 12.846], [3.242, 13.493, 14.341], [10.014, 9.079, 6.861], [10.296, 1.415, 13.293], [13.85, 10.766, 5.625], [11.119, 9.362, 2.655], [3.235, 5.87, 4.097], [4.837, 7.836, 12.895], [14.412, 13.509, 5.289], [7.288, 11.731, 9.021], [12.92, 6.703, 11.535], [2.574, 10.236, 4.207], [11.263, 0.121, 0.505], [2.995, 13.984, 10.095], [7.131, 0.05, 11.186], [1.706, 10.351, 12.137], [0.099, 0.455, 1.572], [11.415, 13.209, 3.342], [13.777, 1.756, 5.654], [3.348, 8.621, 10.677], [7.623, 4.32, 12.308], [8.748, 3.564, 0.031], [3.4, 13.512, 3.361], [10.851, 1.936, 9.406], [7.18, 7.849, 9.634], [5.86, 8.012, 2.067], [9.477, 3.056, 2.856], [14.658, 12.985, 12.72], [7.392, 13.481, 14.676], [11.208, 13.096, 7.754], [6.091, 3.55, 1.121], [10.237, 5.349, 6.393], [7.84, 0.585, 2.487], [5.489, 9.335, 6.179], [5.329, 14.82, 7.051], [12.146, 5.806, 0.421], [11.289, 5.531, 3.799], [13.057, 3.957, 11.87], [10.814, 12.049, 14.295], [14.068, 12.696, 10.048], [0.044, 7.485, 2.418], [12.08, 2.153, 2.198], [12.088, 0.411, 11.308], [8.305, 7.039, 3.206], [13.176, 9.516, 14.128], [7.458, 11.887, 1.848], [0.032, 3.799, 4.38], [7.783, 12.37, 5.215]]}}, "run_times": ["melt and quench on a learned NEP in LAMMPS, and an anneal on PET-MAD-S 1.6, 6 runs (100 atoms): 673 to 742 s each on 4 vCPUs (Intel Xeon).", "r²SCAN+rVV10 relaxation in VASP, 6 runs (100 atoms): 939 to 1,216 s each on 16 vCPUs (AMD EPYC, Intel Xeon).", "r²SCAN response to a field in VASP, 4 runs (100 atoms): 1,127 to 3,684 s each on 16 vCPUs (AMD EPYC, Intel Xeon).", "r²SCAN+rVV10 force constants in VASP, 4 runs (100 atoms): 676 to 1,072 s each on 16 vCPUs (AMD EPYC).", "r²SCAN+rVV10 elastic constants in VASP, 6 runs (100 atoms): 719 to 1,774 s each on 16 vCPUs (AMD EPYC, Intel Xeon).", "HSE06 levels in VASP, 4 runs (100 atoms): 171 to 262 s each on 16 vCPUs (AMD EPYC, Intel Xeon).", "r²SCAN optical spectrum in VASP, 4 runs (100 atoms): 583 to 949 s each on 16 vCPUs (AMD EPYC, Intel Xeon)."]}